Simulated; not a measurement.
{"formula": "Tl3Pu2TiS6", "space_group": "C2/m", "property": "Bader charges", "method": {"name": "r²SCAN, with Bader's analysis of the density", "program": "our DFT code", "known_error": "In our tests on over 100 crystals, our DFT code's and VASP's mean charges of an element differed by 0.01 e in the median, and by about 0.3 e at most, in perchlorates, where our DFT code's match a calculation with all the electrons."}, "notes": ["A Bader charge is not an oxidation state: in a salt it's usually smaller, and in an alloy it also counts how the atoms share the space.", "Our own script averages the atoms' charges, and gives any maximum of the density on a bond between two like atoms of a non-metal or metalloid to those atoms.", "The values leave out spin–orbit coupling.", "The remaining notes are on the crystal's structure and ground state.", "A partly filled 5f shell has several states in r²SCAN, and a calculation can end in one that is up to 0.1 eV per atom above the lowest, with another gap and another ranking of the magnetic orders.", "r²SCAN puts the filled 5f levels of plutonium too high and the empty ones too low, so the real gap may be much wider than r²SCAN's.", "r²SCAN can choose the wrong magnetic order, or give one to a crystal that really has none."], "caution": "The crystal's structure or ground state is in some doubt; see the notes after the results.", "structure": {"cell": {"a": 6.966, "b": 11.784, "c": 7.745, "beta": 106.36}, "sites": [["Tl", "2a", 0, 0, 0], ["Tl", "4g", 0, 0.33, 0], ["Pu", "4h", 0, 0.1679, 0.5], ["Ti", "2d", 0, 0.5, 0.5], ["S", "4i", 0.2621, 0, 0.6972], ["S", "8j", 0.2185, 0.3457, 0.6926]], "relaxed_in": "r²SCAN", "starting_structure": "a calculated one from the Alexandria database"}, "values": {"mean_charges_e": {"Tl": 0.6, "Pu": 1.79, "Ti": 1.73, "S": -1.19}, "mean_basin_volumes_Å3": {"Tl": 29.7, "Pu": 20.5, "Ti": 10.4, "S": 27.4}}, "ground_state": {"method": "r²SCAN", "program": "our DFT code", "energy_above_hull_meV_per_atom": 40, "magnetic_order": "ferromagnetic", "kind_of_order_is_decided_in_this_method": false}, "notes_on_the_results": {"notes": ["The remaining notes are on the crystal's structure and ground state.", "The ground state's moments on plutonium are the spins alone, without the orbital moments that spin–orbit coupling brings. The real moments on plutonium, and their order, may be quite different, or they may vanish.", "The magnetic order is undecided, since the lowest states are too close to rank with confidence."]}, "run_times": {"this_property": ["Our DFT code, r²SCAN single point with Bader charges (12 atoms, 160 k-points, spin-polarised): 80 s on 16 vCPUs (Intel Xeon)."]}}